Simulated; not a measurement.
{"material": "amorphous Ta₀.₇Zr₀.₃O₂.₃₅ on GaN", "family": "amorphous insulators on GaN and silicon carbide", "design": {"channel": "GaN", "host": "Ta", "guest": "Zr", "share": 0.3, "nitrogen": 0}, "what": "one periodic stack of amorphous Ta₀.₇Zr₀.₃O₂.₃₅ and GaN(0001), with two interfaces", "formula": "Ga120Ta22Zr9H18N120O82", "method": "Quenched from the melt with the learned potential PET-MAD, and partly relaxed in r²SCAN with the channel's inner planes held. The barriers use this stack's line-up, HSE06 edges for the channel, and dielectric-dependent PBE0 edges for the vibrating glass. The channel is two mirrored halves, whose backs are capped with hydrogen and face each other across a gap.", "check_against_measurements": {"summary": "Barriers for holes were compared with 18 photoemission values from three groups, mostly of simple oxides on GaN. A change of insulator within one group's values was 0.63 eV off, against 1.03 eV for predicting no change, but among the metal oxides alone it was hardly better than predicting no change. Barriers for electrons failed the same check (1.6 eV off, no better than no change), and oxynitrides, the interface's own dipole and the other properties are unchecked.", "properties": {"barrier for holes": {"bar": "missed, with an error in a change of 0.63 eV, where 0.5 was allowed and predicting no change gives 1.03", "least_change_taken_as_resolved": "0.65 eV"}}, "failed": {"barrier for electrons": "an error in a change of 1.63 eV, against a bar of 0.50 and 1.60 for predicting no change"}}, "known_limit": "Against 12 measured cases on GaN and SiC, ten of this method's conduction edges were within about 0.8 eV, as often high as low. MgO's was about 3 eV too low, and that of an oxide of Al and Ti 1.5 eV too high. So a change in the barrier for electrons between insulators was no better than predicting none.", "caveats": ["By our own rule, a cell is partly crystallised if its cations' strongest Bragg peak is over half a perfect crystal's. Glassy ones have 0.15 to 0.4 of it, and some lie between.", "The hybrid's gaps of these glasses can miss those of real films by about 2 eV either way. Silica's is 9.9 eV against a measured 8.9 (Afanas'ev and Stesmans, 2000), and MgO's barriers on GaN are 2.3 eV for holes and 0.1 for electrons, against a measured 1.2 and 2.8 (Supardan and colleagues, 2019)."], "against_photoemission": "This very pair wasn't compared. In the check's Ta₂O₅ on GaN, the insulator's conduction edge over the channel's valence edge is 0.78 eV above one group's measured value, and the barrier for holes is 0.44 eV above one group's measured value. This design may miss by another amount.", "quench_ps": 13.8, "partly_crystallised": false, "strongest_bragg_peak_of_the_cations": 0.261, "barriers_ev": {"electrons": 1.35, "holes": 1.034}, "r2scan_gap_at_one_k_point_ev": 2.432, "largest_force_left_ev_angstrom": 0.07, "structure_from_learned_potential": {"lattice_angstrom": [[9.567, 5.524, 0.0], [-9.567, 5.524, 0.0], [0.0, 0.0, 47.31]], "sites_fractional": [["Ga", 0.0024, 0.5071, 0.5923], ["Ga", 0.1691, 0.8351, 0.5924], ["Ga", 0.0009, 0.0033, 0.5905], ["Ga", 0.166, 0.3401, 0.5959], ["Ga", 0.338, 0.6714, 0.591], ["Ga", 0.3356, 0.1699, 0.5943], ["Ga", 0.5043, 0.5044, 0.594], ["Ga", 0.6703, 0.8357, 0.5912], ["Ga", 0.5069, 0.0052, 0.5928], ["Ga", 0.6702, 0.3369, 0.5927], ["Ga", 0.8343, 0.6712, 0.5932], ["Ga", 0.8348, 0.1687, 0.5915], ["N", 0.1703, 0.6714, 0.5788], ["N", 0.3373, 0.0039, 0.5803], ["N", 0.1695, 0.1743, 0.5807], ["N", 0.3345, 0.5002, 0.5805], ["N", 0.5052, 0.8387, 0.5782], ["N", 0.5005, 0.335, 0.5806], ["N", 0.6677, 0.6685, 0.5785], ["N", 0.836, 0.0028, 0.5782], ["N", 0.6701, 0.1706, 0.5783], ["N", 0.8357, 0.5056, 0.5795], ["N", 0.0027, 0.8365, 0.5791], ["N", 0.0016, 0.3383, 0.5799], ["Ga", 0.1671, 0.6674, 0.5378], ["Ga", 0.3343, 0.0008, 0.5386], ["Ga", 0.1679, 0.1688, 0.5388], ["Ga", 0.3335, 0.4993, 0.5388], ["Ga", 0.501, 0.8345, 0.5376], ["Ga", 0.5, 0.3336, 0.5388], ["Ga", 0.6666, 0.6665, 0.5379], ["Ga", 0.8333, 0.0001, 0.5374], ["Ga", 0.6669, 0.1669, 0.5378], ["Ga", 0.8336, 0.5008, 0.5383], ["Ga", 0.9999, 0.833, 0.538], ["Ga", 0.0008, 0.3341, 0.5385], ["N", 0.0, 0.5, 0.5246], ["N", 0.1667, 0.8333, 0.5246], ["N", 0.0, 0.0, 0.5246], ["N", 0.1667, 0.3333, 0.5246], ["N", 0.3333, 0.6667, 0.5246], ["N", 0.3333, 0.1667, 0.5246], ["N", 0.5, 0.5, 0.5246], ["N", 0.6667, 0.8333, 0.5246], ["N", 0.5, 0.0, 0.5246], ["N", 0.6667, 0.3333, 0.5246], ["N", 0.8333, 0.6667, 0.5246], ["N", 0.8333, 0.1667, 0.5246], ["Ga", 0.0, 0.5, 0.4833], ["Ga", 0.1667, 0.8333, 0.4833], ["Ga", 0.0, 0.0, 0.4833], ["Ga", 0.1667, 0.3333, 0.4833], ["Ga", 0.3333, 0.6667, 0.4833], ["Ga", 0.3333, 0.1667, 0.4833], ["Ga", 0.5, 0.5, 0.4833], ["Ga", 0.6667, 0.8333, 0.4833], ["Ga", 0.5, 0.0, 0.4833], ["Ga", 0.6667, 0.3333, 0.4833], ["Ga", 0.8333, 0.6667, 0.4833], ["Ga", 0.8333, 0.1667, 0.4833], ["N", 0.1667, 0.6667, 0.4697], ["N", 0.3333, 1.0, 0.4697], ["N", 0.1667, 0.1667, 0.4697], ["N", 0.3333, 0.5, 0.4697], ["N", 0.5, 0.8333, 0.4697], ["N", 0.5, 0.3333, 0.4697], ["N", 0.6667, 0.6667, 0.4697], ["N", 0.8333, 1.0, 0.4697], ["N", 0.6667, 0.1667, 0.4697], ["N", 0.8333, 0.5, 0.4697], ["N", 0.0, 0.8333, 0.4697], ["N", 1.0, 0.3333, 0.4697], ["Ga", 0.1667, 0.6667, 0.4284], ["Ga", 0.3333, 1.0, 0.4284], ["Ga", 0.1667, 0.1667, 0.4284], ["Ga", 0.3333, 0.5, 0.4284], ["Ga", 0.5, 0.8333, 0.4284], ["Ga", 0.5, 0.3333, 0.4284], ["Ga", 0.6667, 0.6667, 0.4284], ["Ga", 0.8333, 1.0, 0.4284], ["Ga", 0.6667, 0.1667, 0.4284], ["Ga", 0.8333, 0.5, 0.4284], ["Ga", 0.0, 0.8333, 0.4284], ["Ga", 1.0, 0.3333, 0.4284], ["N", 0.0, 0.5, 0.4148], ["N", 0.1667, 0.8333, 0.4148], ["N", 0.0, 0.0, 0.4148], ["N", 0.1667, 0.3333, 0.4148], ["N", 0.3333, 0.6667, 0.4148], ["N", 0.3333, 0.1667, 0.4148], ["N", 0.5, 0.5, 0.4148], ["N", 0.6667, 0.8333, 0.4148], ["N", 0.5, 0.0, 0.4148], ["N", 0.6667, 0.3333, 0.4148], ["N", 0.8333, 0.6667, 0.4148], ["N", 0.8333, 0.1667, 0.4148], ["Ga", 0.0, 0.5, 0.3735], ["Ga", 0.1667, 0.8333, 0.3735], ["Ga", 0.0, 0.0, 0.3735], ["Ga", 0.1667, 0.3333, 0.3735], ["Ga", 0.3333, 0.6667, 0.3735], ["Ga", 0.3333, 0.1667, 0.3735], ["Ga", 0.5, 0.5, 0.3735], ["Ga", 0.6667, 0.8333, 0.3735], ["Ga", 0.5, 0.0, 0.3735], ["Ga", 0.6667, 0.3333, 0.3735], ["Ga", 0.8333, 0.6667, 0.3735], ["Ga", 0.8333, 0.1667, 0.3735], ["N", 0.1667, 0.6667, 0.3599], ["N", 0.3333, 1.0, 0.3599], ["N", 0.1667, 0.1667, 0.3599], ["N", 0.3333, 0.5, 0.3599], ["N", 0.5, 0.8333, 0.3599], ["N", 0.5, 0.3333, 0.3599], ["N", 0.6667, 0.6667, 0.3599], ["N", 0.8333, 1.0, 0.3599], ["N", 0.6667, 0.1667, 0.3599], ["N", 0.8333, 0.5, 0.3599], ["N", 0.0, 0.8333, 0.3599], ["N", 1.0, 0.3333, 0.3599], ["H", 0.3333, 1.0, 0.3384], ["H", 0.1667, 0.1667, 0.3384], ["H", 0.3333, 0.5, 0.3384], ["H", 0.5, 0.8333, 0.3384], ["H", 0.6667, 0.6667, 0.3384], ["H", 0.6667, 0.1667, 0.3384], ["H", 0.8333, 0.5, 0.3384], ["H", 0.0, 0.8333, 0.3384], ["H", 1.0, 0.3333, 0.3384], ["Ga", 0.0061, 0.5049, 0.9988], ["Ga", 0.1697, 0.8381, 0.0012], ["Ga", 0.0027, 0.0076, 0.003], ["Ga", 0.1711, 0.3396, 0.9997], ["Ga", 0.3359, 0.6733, 0.9977], ["Ga", 0.3362, 0.1689, 0.0001], ["Ga", 0.5083, 0.5056, 0.9993], ["Ga", 0.6647, 0.8395, 0.9984], ["Ga", 0.4995, 0.0007, 0.004], ["Ga", 0.6699, 0.3354, 0.0014], ["Ga", 0.8387, 0.6737, 0.0019], ["Ga", 0.8381, 0.1739, 0.9991], ["N", 0.1696, 0.6707, 0.0132], ["N", 0.3322, 0.0024, 0.0151], ["N", 0.1725, 0.1737, 0.0138], ["N", 0.3415, 0.5084, 0.0119], ["N", 0.4993, 0.8332, 0.0145], ["N", 0.5027, 0.3374, 0.0136], ["N", 0.6715, 0.6755, 0.0131], ["N", 0.8323, 0.0038, 0.013], ["N", 0.6701, 0.1689, 0.0144], ["N", 0.8378, 0.5042, 0.0127], ["N", 0.004, 0.8391, 0.0147], ["N", 0.004, 0.3397, 0.0141], ["Ga", 0.1674, 0.6667, 0.0545], ["Ga", 0.3326, 0.0002, 0.0556], ["Ga", 0.1683, 0.1685, 0.055], ["Ga", 0.3347, 0.5018, 0.0538], ["Ga", 0.4996, 0.832, 0.0551], ["Ga", 0.5001, 0.334, 0.0548], ["Ga", 0.6669, 0.6682, 0.0545], ["Ga", 0.832, 0.0003, 0.0545], ["Ga", 0.6681, 0.1672, 0.0553], ["Ga", 0.8347, 0.5004, 0.0546], ["Ga", 0.0008, 0.8339, 0.0555], ["Ga", 0.0005, 0.3342, 0.0547], ["N", 0.0, 0.5, 0.0684], ["N", 0.1667, 0.8333, 0.0684], ["N", 0.0, 0.0, 0.0684], ["N", 0.1667, 0.3333, 0.0684], ["N", 0.3333, 0.6667, 0.0684], ["N", 0.3333, 0.1667, 0.0684], ["N", 0.5, 0.5, 0.0684], ["N", 0.6667, 0.8333, 0.0684], ["N", 0.5, 0.0, 0.0684], ["N", 0.6667, 0.3333, 0.0684], ["N", 0.8333, 0.6667, 0.0684], ["N", 0.8333, 0.1667, 0.0684], ["Ga", 0.0, 0.5, 0.1098], ["Ga", 0.1667, 0.8333, 0.1098], ["Ga", 0.0, 0.0, 0.1098], ["Ga", 0.1667, 0.3333, 0.1098], ["Ga", 0.3333, 0.6667, 0.1098], ["Ga", 0.3333, 0.1667, 0.1098], ["Ga", 0.5, 0.5, 0.1098], ["Ga", 0.6667, 0.8333, 0.1098], ["Ga", 0.5, 0.0, 0.1098], ["Ga", 0.6667, 0.3333, 0.1098], ["Ga", 0.8333, 0.6667, 0.1098], ["Ga", 0.8333, 0.1667, 0.1098], ["N", 0.1667, 0.6667, 0.1233], ["N", 0.3333, 1.0, 0.1233], ["N", 0.1667, 0.1667, 0.1233], ["N", 0.3333, 0.5, 0.1233], ["N", 0.5, 0.8333, 0.1233], ["N", 0.5, 0.3333, 0.1233], ["N", 0.6667, 0.6667, 0.1233], ["N", 0.8333, 1.0, 0.1233], ["N", 0.6667, 0.1667, 0.1233], ["N", 0.8333, 0.5, 0.1233], ["N", 0.0, 0.8333, 0.1233], ["N", 1.0, 0.3333, 0.1233], ["Ga", 0.1667, 0.6667, 0.1647], ["Ga", 0.3333, 1.0, 0.1647], ["Ga", 0.1667, 0.1667, 0.1647], ["Ga", 0.3333, 0.5, 0.1647], ["Ga", 0.5, 0.8333, 0.1647], ["Ga", 0.5, 0.3333, 0.1647], ["Ga", 0.6667, 0.6667, 0.1647], ["Ga", 0.8333, 1.0, 0.1647], ["Ga", 0.6667, 0.1667, 0.1647], ["Ga", 0.8333, 0.5, 0.1647], ["Ga", 0.0, 0.8333, 0.1647], ["Ga", 1.0, 0.3333, 0.1647], ["N", 0.0, 0.5, 0.1782], ["N", 0.1667, 0.8333, 0.1782], ["N", 0.0, 0.0, 0.1782], ["N", 0.1667, 0.3333, 0.1782], ["N", 0.3333, 0.6667, 0.1782], ["N", 0.3333, 0.1667, 0.1782], ["N", 0.5, 0.5, 0.1782], ["N", 0.6667, 0.8333, 0.1782], ["N", 0.5, 0.0, 0.1782], ["N", 0.6667, 0.3333, 0.1782], ["N", 0.8333, 0.6667, 0.1782], ["N", 0.8333, 0.1667, 0.1782], ["Ga", 0.0, 0.5, 0.2196], ["Ga", 0.1667, 0.8333, 0.2196], ["Ga", 0.0, 0.0, 0.2196], ["Ga", 0.1667, 0.3333, 0.2196], ["Ga", 0.3333, 0.6667, 0.2196], ["Ga", 0.3333, 0.1667, 0.2196], ["Ga", 0.5, 0.5, 0.2196], ["Ga", 0.6667, 0.8333, 0.2196], ["Ga", 0.5, 0.0, 0.2196], ["Ga", 0.6667, 0.3333, 0.2196], ["Ga", 0.8333, 0.6667, 0.2196], ["Ga", 0.8333, 0.1667, 0.2196], ["N", 0.1667, 0.6667, 0.2331], ["N", 0.3333, 1.0, 0.2331], ["N", 0.1667, 0.1667, 0.2331], ["N", 0.3333, 0.5, 0.2331], ["N", 0.5, 0.8333, 0.2331], ["N", 0.5, 0.3333, 0.2331], ["N", 0.6667, 0.6667, 0.2331], ["N", 0.8333, 1.0, 0.2331], ["N", 0.6667, 0.1667, 0.2331], ["N", 0.8333, 0.5, 0.2331], ["N", 0.0, 0.8333, 0.2331], ["N", 1.0, 0.3333, 0.2331], ["H", 0.3333, 1.0, 0.2547], ["H", 0.1667, 0.1667, 0.2547], ["H", 0.3333, 0.5, 0.2547], ["H", 0.5, 0.8333, 0.2547], ["H", 0.6667, 0.6667, 0.2547], ["H", 0.6667, 0.1667, 0.2547], ["H", 0.8333, 0.5, 0.2547], ["H", 0.0, 0.8333, 0.2547], ["H", 1.0, 0.3333, 0.2547], ["O", 0.5256, 0.7825, 0.8398], ["O", 0.3996, 0.7016, 0.7778], ["O", 0.1601, 0.6958, 0.7374], ["O", 0.5731, 0.5694, 0.9025], ["O", 0.3432, 0.5364, 0.8206], ["O", 0.9801, 0.8165, 0.7979], ["O", 0.8611, 0.6954, 0.9622], ["Ta", 0.0758, 0.4523, 0.658], ["O", 0.4499, 0.7288, 0.7255], ["O", 0.3651, 0.359, 0.7825], ["O", 0.3691, 0.5672, 0.8787], ["O", 0.1825, 0.7314, 0.7986], ["Zr", 0.176, 0.4729, 0.8692], ["O", 0.2325, 0.994, 0.7649], ["O", 0.0014, 0.0078, 0.6312], ["O", 0.3662, 0.2122, 0.7266], ["O", 0.8379, 0.1471, 0.6303], ["O", 0.1482, 0.3651, 0.6349], ["O", 0.6823, 0.3188, 0.6303], ["Zr", 0.961, 0.9585, 0.7135], ["O", 0.3624, 0.1523, 0.9621], ["Ta", 0.4815, 0.4942, 0.8087], ["Ta", 0.1618, 0.1782, 0.8806], ["O", 0.54, 0.709, 0.6727], ["O", 0.9562, 0.6898, 0.8533], ["Zr", 0.239, 0.1778, 0.7613], ["Ta", 0.1502, 0.9935, 0.6494], ["O", 0.569, 0.5774, 0.74], ["O", 0.4936, 0.2584, 0.9115], ["Ta", 0.9869, 0.9714, 0.8157], ["Ta", 0.4801, 0.1356, 0.7235], ["O", 0.0507, 0.9978, 0.8549], ["O", 0.3674, 0.8453, 0.6763], ["O", 0.0118, 0.0007, 0.9642], ["Ta", 0.7037, 0.6009, 0.9342], ["O", 0.5755, 0.8219, 0.9023], ["Zr", 0.6975, 0.1987, 0.657], ["O", 0.1909, 0.5767, 0.6871], ["Ta", 0.5074, 0.8771, 0.9352], ["O", 0.6522, 0.9331, 0.7707], ["O", 0.9635, 0.4183, 0.8481], ["O", 0.8357, 0.7914, 0.9186], ["Ta", 0.5548, 0.399, 0.883], ["O", 0.0441, 0.7395, 0.9127], ["Zr", 0.9412, 0.8153, 0.8797], ["O", 0.4845, 0.9966, 0.9654], ["Ta", 0.8013, 0.2789, 0.8668], ["O", 0.1684, 0.3538, 0.962], ["O", 0.6831, 0.8408, 0.6308], ["Zr", 0.0222, 0.607, 0.8261], ["O", 0.6254, 0.8447, 0.9602], ["O", 0.6666, 0.3397, 0.8637], ["O", 0.4584, 0.9289, 0.812], ["Ta", 0.5751, 0.7523, 0.7566], ["O", 0.368, 0.704, 0.6286], ["O", 0.1278, 0.973, 0.6882], ["O", 0.6049, 0.2195, 0.7529], ["O", 0.2081, 0.6426, 0.8453], ["Ta", 0.3559, 0.7317, 0.8139], ["Ta", 0.0172, 0.8733, 0.9407], ["O", 0.7316, 0.1064, 0.8512], ["O", 0.1553, 0.8494, 0.6316], ["Ta", 0.745, 0.6304, 0.7268], ["O", 0.7335, 0.4833, 0.9121], ["O", 0.6655, 0.3122, 0.9626], ["O", 0.6073, 0.4039, 0.8021], ["O", 0.8292, 0.9823, 0.8132], ["Ta", 0.5201, 0.1704, 0.9431], ["O", 0.9692, 0.1109, 0.6852], ["O", 0.3865, 0.9417, 0.7252], ["O", 0.0878, 0.9982, 0.9071], ["Ta", 0.7221, 0.3708, 0.7803], ["O", 0.0616, 0.1073, 0.7409], ["O", 0.5418, 0.0099, 0.6313], ["O", 0.5672, 0.5195, 0.9617], ["O", 0.5774, 0.0603, 0.9193], ["O", 0.9541, 0.7763, 0.7332], ["Ta", 0.6751, 0.6614, 0.6556], ["O", 0.8645, 0.2048, 0.9614], ["O", 0.9038, 0.5093, 0.793], ["O", 0.0318, 0.5409, 0.6308], ["Ta", 0.4983, 0.8335, 0.6534], ["O", 0.1247, 0.1241, 0.7993], ["Ta", 0.843, 0.0125, 0.6573], ["O", 0.7601, 0.7798, 0.8648], ["O", 0.3521, 0.2688, 0.8737], ["O", 0.3315, 0.7126, 0.9589], ["O", 0.7573, 0.8232, 0.7331], ["O", 0.8992, 0.3333, 0.6723], ["Zr", 0.0183, 0.3373, 0.938], ["O", 0.764, 0.4948, 0.7468], ["O", 0.5467, 0.5076, 0.8493], ["O", 0.7355, 0.2246, 0.7992], ["Zr", 0.1007, 0.7977, 0.7646], ["O", 0.5766, 0.1925, 0.6898], ["O", 0.1251, 0.5295, 0.908], ["Zr", 0.6685, 0.0274, 0.8095], ["O", 0.3286, 0.817, 0.9143], ["O", 0.5367, 0.5269, 0.6322], ["Ta", 0.1651, 0.6844, 0.9323], ["O", 0.147, 0.8301, 0.961], ["O", 0.131, 0.2796, 0.9073], ["Ta", 0.3032, 0.7435, 0.7115], ["O", 0.7083, 0.5769, 0.6886], ["O", 0.6803, 0.0018, 0.6737], ["O", 0.1198, 0.2742, 0.8537], ["O", 0.8294, 0.8486, 0.6757], ["O", 0.3049, 0.1461, 0.6338], ["O", 0.6037, 0.6611, 0.7909], ["Ta", 0.5628, 0.7083, 0.8721], ["O", 0.8215, 0.6867, 0.6312], ["O", 0.8742, 0.2794, 0.901], ["O", 0.0379, 0.524, 0.9592]]}, "structure_after_r2scan": {"lattice_angstrom": [[9.567, 5.524, 0.0], [-9.567, 5.524, 0.0], [0.0, 0.0, 47.31]], "sites_fractional": [["Ga", 0.0008, 0.5042, 0.5924], ["Ga", 0.1675, 0.8328, 0.5922], ["Ga", 0.9995, 0.0007, 0.5905], ["Ga", 0.1647, 0.3371, 0.5956], ["Ga", 0.3366, 0.6694, 0.591], ["Ga", 0.3338, 0.167, 0.5946], ["Ga", 0.5018, 0.5013, 0.5934], ["Ga", 0.6685, 0.833, 0.5911], ["Ga", 0.5055, 0.0024, 0.5928], ["Ga", 0.6689, 0.3343, 0.593], ["Ga", 0.8326, 0.6687, 0.5929], ["Ga", 0.8335, 0.1658, 0.5916], ["N", 0.1686, 0.6689, 0.5788], ["N", 0.3362, 0.0018, 0.5803], ["N", 0.1683, 0.1716, 0.5807], ["N", 0.3326, 0.4983, 0.5802], ["N", 0.504, 0.8366, 0.5781], ["N", 0.4991, 0.3321, 0.5806], ["N", 0.666, 0.6662, 0.5783], ["N", 0.8347, 0.0003, 0.5782], ["N", 0.6691, 0.1681, 0.5785], ["N", 0.8342, 0.5029, 0.5796], ["N", 0.0012, 0.8344, 0.5789], ["N", 0.0001, 0.3357, 0.5798], ["Ga", 0.1668, 0.6671, 0.5378], ["Ga", 0.3342, 0.0006, 0.5387], ["Ga", 0.1677, 0.1686, 0.5388], ["Ga", 0.3331, 0.499, 0.5387], ["Ga", 0.5009, 0.8343, 0.5376], ["Ga", 0.4998, 0.333, 0.5388], ["Ga", 0.6665, 0.6664, 0.5378], ["Ga", 0.8332, 0.9999, 0.5374], ["Ga", 0.6668, 0.1668, 0.5379], ["Ga", 0.8333, 0.5004, 0.5384], ["Ga", 0.9997, 0.8328, 0.5379], ["Ga", 0.0005, 0.3338, 0.5385], ["N", 0.0, 0.5, 0.5246], ["N", 0.1667, 0.8333, 0.5246], ["N", 0.0, 0.0, 0.5246], ["N", 0.1667, 0.3333, 0.5246], ["N", 0.3333, 0.6667, 0.5246], ["N", 0.3333, 0.1667, 0.5246], ["N", 0.5, 0.5, 0.5246], ["N", 0.6667, 0.8333, 0.5246], ["N", 0.5, 0.0, 0.5246], ["N", 0.6667, 0.3333, 0.5246], ["N", 0.8333, 0.6667, 0.5246], ["N", 0.8333, 0.1667, 0.5246], ["Ga", 0.0, 0.5, 0.4833], ["Ga", 0.1667, 0.8333, 0.4833], ["Ga", 0.0, 0.0, 0.4833], ["Ga", 0.1667, 0.3333, 0.4833], ["Ga", 0.3333, 0.6667, 0.4833], ["Ga", 0.3333, 0.1667, 0.4833], ["Ga", 0.5, 0.5, 0.4833], ["Ga", 0.6667, 0.8333, 0.4833], ["Ga", 0.5, 0.0, 0.4833], ["Ga", 0.6667, 0.3333, 0.4833], ["Ga", 0.8333, 0.6667, 0.4833], ["Ga", 0.8333, 0.1667, 0.4833], ["N", 0.1667, 0.6667, 0.4697], ["N", 0.3333, 1.0, 0.4697], ["N", 0.1667, 0.1667, 0.4697], ["N", 0.3333, 0.5, 0.4697], ["N", 0.5, 0.8333, 0.4697], ["N", 0.5, 0.3333, 0.4697], ["N", 0.6667, 0.6667, 0.4697], ["N", 0.8333, 1.0, 0.4697], ["N", 0.6667, 0.1667, 0.4697], ["N", 0.8333, 0.5, 0.4697], ["N", 0.0, 0.8333, 0.4697], ["N", 1.0, 0.3333, 0.4697], ["Ga", 0.1667, 0.6667, 0.4284], ["Ga", 0.3333, 1.0, 0.4284], ["Ga", 0.1667, 0.1667, 0.4284], ["Ga", 0.3333, 0.5, 0.4284], ["Ga", 0.5, 0.8333, 0.4284], ["Ga", 0.5, 0.3333, 0.4284], ["Ga", 0.6667, 0.6667, 0.4284], ["Ga", 0.8333, 1.0, 0.4284], ["Ga", 0.6667, 0.1667, 0.4284], ["Ga", 0.8333, 0.5, 0.4284], ["Ga", 0.0, 0.8333, 0.4284], ["Ga", 1.0, 0.3333, 0.4284], ["N", 0.0, 0.5, 0.4148], ["N", 0.1667, 0.8333, 0.4148], ["N", 0.0, 0.0, 0.4148], ["N", 0.1667, 0.3333, 0.4148], ["N", 0.3333, 0.6667, 0.4148], ["N", 0.3333, 0.1667, 0.4148], ["N", 0.5, 0.5, 0.4148], ["N", 0.6667, 0.8333, 0.4148], ["N", 0.5, 0.0, 0.4148], ["N", 0.6667, 0.3333, 0.4148], ["N", 0.8333, 0.6667, 0.4148], ["N", 0.8333, 0.1667, 0.4148], ["Ga", 0.0, 0.5, 0.3735], ["Ga", 0.1667, 0.8333, 0.3735], ["Ga", 0.0, 0.0, 0.3735], ["Ga", 0.1667, 0.3333, 0.3735], ["Ga", 0.3333, 0.6667, 0.3735], ["Ga", 0.3333, 0.1667, 0.3735], ["Ga", 0.5, 0.5, 0.3735], ["Ga", 0.6667, 0.8333, 0.3735], ["Ga", 0.5, 0.0, 0.3735], ["Ga", 0.6667, 0.3333, 0.3735], ["Ga", 0.8333, 0.6667, 0.3735], ["Ga", 0.8333, 0.1667, 0.3735], ["N", 0.1667, 0.6667, 0.3599], ["N", 0.3333, 1.0, 0.3599], ["N", 0.1667, 0.1667, 0.3599], ["N", 0.3333, 0.5, 0.3599], ["N", 0.5, 0.8333, 0.3599], ["N", 0.5, 0.3333, 0.3599], ["N", 0.6667, 0.6667, 0.3599], ["N", 0.8333, 1.0, 0.3599], ["N", 0.6667, 0.1667, 0.3599], ["N", 0.8333, 0.5, 0.3599], ["N", 0.0, 0.8333, 0.3599], ["N", 1.0, 0.3333, 0.3599], ["H", 0.3333, 1.0, 0.3384], ["H", 0.1667, 0.1667, 0.3384], ["H", 0.3333, 0.5, 0.3384], ["H", 0.5, 0.8333, 0.3384], ["H", 0.6667, 0.6667, 0.3384], ["H", 0.6667, 0.1667, 0.3384], ["H", 0.8333, 0.5, 0.3384], ["H", 0.0, 0.8333, 0.3384], ["H", 1.0, 0.3333, 0.3384], ["Ga", 0.0025, 0.4993, 0.9992], ["Ga", 0.1654, 0.8327, 0.0011], ["Ga", 0.9987, 0.0017, 0.0026], ["Ga", 0.1671, 0.3341, 0.9996], ["Ga", 0.3321, 0.6685, 0.998], ["Ga", 0.3331, 0.1642, 0.0005], ["Ga", 0.5033, 0.5001, 0.9995], ["Ga", 0.6611, 0.8345, 0.9984], ["Ga", 0.4953, 0.9951, 0.0041], ["Ga", 0.6653, 0.33, 0.0012], ["Ga", 0.8336, 0.6666, 0.0021], ["Ga", 0.834, 0.1684, 0.9993], ["N", 0.1662, 0.6664, 0.0134], ["N", 0.3283, 0.9971, 0.0152], ["N", 0.1684, 0.1679, 0.0136], ["N", 0.3369, 0.5033, 0.0119], ["N", 0.4961, 0.8287, 0.0146], ["N", 0.4996, 0.3329, 0.0139], ["N", 0.6674, 0.6703, 0.0131], ["N", 0.8292, 0.999, 0.0131], ["N", 0.6659, 0.1641, 0.0143], ["N", 0.8339, 0.498, 0.0129], ["N", 0.9996, 0.8331, 0.0147], ["N", 0.0007, 0.3346, 0.0141], ["Ga", 0.167, 0.6664, 0.0545], ["Ga", 0.332, 0.9996, 0.0557], ["Ga", 0.1675, 0.1676, 0.0549], ["Ga", 0.3339, 0.501, 0.0539], ["Ga", 0.4993, 0.8316, 0.0552], ["Ga", 0.4998, 0.3334, 0.0549], ["Ga", 0.6664, 0.6677, 0.0545], ["Ga", 0.8317, 0.9998, 0.0545], ["Ga", 0.6675, 0.1666, 0.0552], ["Ga", 0.8341, 0.4994, 0.0547], ["Ga", 0.0004, 0.8333, 0.0555], ["Ga", 0.0001, 0.3336, 0.0547], ["N", 0.0, 0.5, 0.0684], ["N", 0.1667, 0.8333, 0.0684], ["N", 0.0, 0.0, 0.0684], ["N", 0.1667, 0.3333, 0.0684], ["N", 0.3333, 0.6667, 0.0684], ["N", 0.3333, 0.1667, 0.0684], ["N", 0.5, 0.5, 0.0684], ["N", 0.6667, 0.8333, 0.0684], ["N", 0.5, 0.0, 0.0684], ["N", 0.6667, 0.3333, 0.0684], ["N", 0.8333, 0.6667, 0.0684], ["N", 0.8333, 0.1667, 0.0684], ["Ga", 0.0, 0.5, 0.1098], ["Ga", 0.1667, 0.8333, 0.1098], ["Ga", 0.0, 0.0, 0.1098], ["Ga", 0.1667, 0.3333, 0.1098], ["Ga", 0.3333, 0.6667, 0.1098], ["Ga", 0.3333, 0.1667, 0.1098], ["Ga", 0.5, 0.5, 0.1098], ["Ga", 0.6667, 0.8333, 0.1098], ["Ga", 0.5, 0.0, 0.1098], ["Ga", 0.6667, 0.3333, 0.1098], ["Ga", 0.8333, 0.6667, 0.1098], ["Ga", 0.8333, 0.1667, 0.1098], ["N", 0.1667, 0.6667, 0.1233], ["N", 0.3333, 1.0, 0.1233], ["N", 0.1667, 0.1667, 0.1233], ["N", 0.3333, 0.5, 0.1233], ["N", 0.5, 0.8333, 0.1233], ["N", 0.5, 0.3333, 0.1233], ["N", 0.6667, 0.6667, 0.1233], ["N", 0.8333, 1.0, 0.1233], ["N", 0.6667, 0.1667, 0.1233], ["N", 0.8333, 0.5, 0.1233], ["N", 0.0, 0.8333, 0.1233], ["N", 1.0, 0.3333, 0.1233], ["Ga", 0.1667, 0.6667, 0.1647], ["Ga", 0.3333, 1.0, 0.1647], ["Ga", 0.1667, 0.1667, 0.1647], ["Ga", 0.3333, 0.5, 0.1647], ["Ga", 0.5, 0.8333, 0.1647], ["Ga", 0.5, 0.3333, 0.1647], ["Ga", 0.6667, 0.6667, 0.1647], ["Ga", 0.8333, 1.0, 0.1647], ["Ga", 0.6667, 0.1667, 0.1647], ["Ga", 0.8333, 0.5, 0.1647], ["Ga", 0.0, 0.8333, 0.1647], ["Ga", 1.0, 0.3333, 0.1647], ["N", 0.0, 0.5, 0.1782], ["N", 0.1667, 0.8333, 0.1782], ["N", 0.0, 0.0, 0.1782], ["N", 0.1667, 0.3333, 0.1782], ["N", 0.3333, 0.6667, 0.1782], ["N", 0.3333, 0.1667, 0.1782], ["N", 0.5, 0.5, 0.1782], ["N", 0.6667, 0.8333, 0.1782], ["N", 0.5, 0.0, 0.1782], ["N", 0.6667, 0.3333, 0.1782], ["N", 0.8333, 0.6667, 0.1782], ["N", 0.8333, 0.1667, 0.1782], ["Ga", 0.0, 0.5, 0.2196], ["Ga", 0.1667, 0.8333, 0.2196], ["Ga", 0.0, 0.0, 0.2196], ["Ga", 0.1667, 0.3333, 0.2196], ["Ga", 0.3333, 0.6667, 0.2196], ["Ga", 0.3333, 0.1667, 0.2196], ["Ga", 0.5, 0.5, 0.2196], ["Ga", 0.6667, 0.8333, 0.2196], ["Ga", 0.5, 0.0, 0.2196], ["Ga", 0.6667, 0.3333, 0.2196], ["Ga", 0.8333, 0.6667, 0.2196], ["Ga", 0.8333, 0.1667, 0.2196], ["N", 0.1667, 0.6667, 0.2331], ["N", 0.3333, 1.0, 0.2331], ["N", 0.1667, 0.1667, 0.2331], ["N", 0.3333, 0.5, 0.2331], ["N", 0.5, 0.8333, 0.2331], ["N", 0.5, 0.3333, 0.2331], ["N", 0.6667, 0.6667, 0.2331], ["N", 0.8333, 1.0, 0.2331], ["N", 0.6667, 0.1667, 0.2331], ["N", 0.8333, 0.5, 0.2331], ["N", 0.0, 0.8333, 0.2331], ["N", 1.0, 0.3333, 0.2331], ["H", 0.3333, 1.0, 0.2547], ["H", 0.1667, 0.1667, 0.2547], ["H", 0.3333, 0.5, 0.2547], ["H", 0.5, 0.8333, 0.2547], ["H", 0.6667, 0.6667, 0.2547], ["H", 0.6667, 0.1667, 0.2547], ["H", 0.8333, 0.5, 0.2547], ["H", 0.0, 0.8333, 0.2547], ["H", 1.0, 0.3333, 0.2547], ["O", 0.4979, 0.7434, 0.8417], ["O", 0.3903, 0.685, 0.7765], ["O", 0.1515, 0.6705, 0.7376], ["O", 0.5477, 0.5295, 0.9031], ["O", 0.3363, 0.5126, 0.8158], ["O", 0.9559, 0.779, 0.7987], ["O", 0.846, 0.671, 0.9623], ["Ta", 0.0695, 0.439, 0.6578], ["O", 0.4389, 0.7004, 0.7245], ["O", 0.3571, 0.311, 0.7855], ["O", 0.3415, 0.5214, 0.8768], ["O", 0.1733, 0.7098, 0.7997], ["Zr", 0.1443, 0.4323, 0.8707], ["O", 0.201, 0.9484, 0.7653], ["O", 0.9967, 0.9993, 0.631], ["O", 0.3534, 0.1779, 0.7289], ["O", 0.8339, 0.1394, 0.6303], ["O", 0.1437, 0.354, 0.6346], ["O", 0.6791, 0.3133, 0.6305], ["Zr", 0.9525, 0.9346, 0.7129], ["O", 0.3571, 0.1426, 0.9628], ["Ta", 0.4715, 0.4635, 0.8081], ["Ta", 0.1399, 0.1463, 0.8807], ["O", 0.536, 0.7023, 0.6723], ["O", 0.9474, 0.6617, 0.8542], ["Zr", 0.2197, 0.1368, 0.7626], ["Ta", 0.1456, 0.9862, 0.6495], ["O", 0.5556, 0.5508, 0.7389], ["O", 0.4712, 0.2246, 0.9112], ["Ta", 0.9616, 0.9339, 0.8158], ["Ta", 0.4757, 0.1133, 0.7239], ["O", 0.0247, 0.9629, 0.8549], ["O", 0.3624, 0.8342, 0.6773], ["O", 0.9956, 0.9794, 0.964], ["Ta", 0.6872, 0.5702, 0.934], ["O", 0.5473, 0.7816, 0.9033], ["Zr", 0.6926, 0.1912, 0.6571], ["O", 0.1853, 0.5627, 0.6864], ["Ta", 0.4973, 0.8597, 0.935], ["O", 0.6416, 0.9118, 0.7688], ["O", 0.9403, 0.3874, 0.8467], ["O", 0.8128, 0.7597, 0.9188], ["Ta", 0.5318, 0.3633, 0.8827], ["O", 0.0266, 0.7155, 0.9135], ["Zr", 0.9179, 0.7805, 0.8797], ["O", 0.4715, 0.981, 0.9656], ["Ta", 0.7828, 0.2476, 0.8663], ["O", 0.1597, 0.3368, 0.9617], ["O", 0.6792, 0.8348, 0.6305], ["Zr", 0.0107, 0.5797, 0.8258], ["O", 0.6178, 0.8348, 0.9605], ["O", 0.6432, 0.3019, 0.8639], ["O", 0.4537, 0.9028, 0.8118], ["Ta", 0.5633, 0.7269, 0.7563], ["O", 0.3639, 0.6998, 0.6286], ["O", 0.1213, 0.9552, 0.6881], ["O", 0.6041, 0.1979, 0.7526], ["O", 0.1902, 0.6005, 0.8442], ["Ta", 0.343, 0.7043, 0.8132], ["Ta", 0.9964, 0.8479, 0.941], ["O", 0.7162, 0.078, 0.8499], ["O", 0.1501, 0.8434, 0.6313], ["Ta", 0.7305, 0.6055, 0.7252], ["O", 0.7169, 0.4548, 0.9107], ["O", 0.6555, 0.3037, 0.9621], ["O", 0.6204, 0.3974, 0.8007], ["O", 0.8016, 0.9407, 0.8131], ["Ta", 0.5112, 0.1535, 0.9438], ["O", 0.9659, 0.0961, 0.6852], ["O", 0.3848, 0.9201, 0.7271], ["O", 0.0611, 0.9688, 0.907], ["Ta", 0.7267, 0.3561, 0.7784], ["O", 0.0501, 0.0823, 0.7403], ["O", 0.5373, 0.0038, 0.6313], ["O", 0.5514, 0.5029, 0.9618], ["O", 0.5738, 0.0439, 0.9197], ["O", 0.9399, 0.7486, 0.7316], ["Ta", 0.6675, 0.6514, 0.6548], ["O", 0.8547, 0.1924, 0.9614], ["O", 0.9129, 0.503, 0.7884], ["O", 0.0249, 0.5291, 0.631], ["Ta", 0.4938, 0.828, 0.6536], ["O", 0.096, 0.088, 0.7991], ["Ta", 0.8389, 0.0036, 0.6572], ["O", 0.733, 0.7349, 0.8651], ["O", 0.329, 0.2315, 0.873], ["O", 0.3233, 0.6985, 0.9591], ["O", 0.7461, 0.7968, 0.7328], ["O", 0.8932, 0.32, 0.6726], ["Zr", 0.0103, 0.3209, 0.9381], ["O", 0.7557, 0.4702, 0.7438], ["O", 0.5244, 0.4697, 0.8487], ["O", 0.7396, 0.212, 0.7984], ["Zr", 0.07, 0.7509, 0.7647], ["O", 0.5647, 0.1742, 0.6894], ["O", 0.1164, 0.5125, 0.9091], ["Zr", 0.6609, 0.009, 0.8071], ["O", 0.3164, 0.8052, 0.9149], ["O", 0.5277, 0.5192, 0.6316], ["Ta", 0.1547, 0.6688, 0.9326], ["O", 0.1334, 0.8136, 0.9611], ["O", 0.1191, 0.2566, 0.9071], ["Ta", 0.2965, 0.725, 0.712], ["O", 0.6947, 0.5576, 0.6867], ["O", 0.6765, 0.9937, 0.6736], ["O", 0.0939, 0.2397, 0.8537], ["O", 0.8216, 0.8364, 0.6752], ["O", 0.3002, 0.1394, 0.634], ["O", 0.5896, 0.6341, 0.7898], ["Ta", 0.5356, 0.6674, 0.8729], ["O", 0.8154, 0.6781, 0.6308], ["O", 0.8749, 0.26, 0.899], ["O", 0.0302, 0.5091, 0.9598]]}, "definitions": "The barrier for holes is the channel's valence edge less the insulator's, and that for electrons is the insulator's conduction edge less the channel's. By our own rule, the glass's valence edge passes over one filled level for every 20 anions, which in oxides usually puts it 0.2 to 0.7 eV under the highest, and with nitrogen can put it further. Its conduction edge passes over up to as many empty levels that are spread over fewer than ten atoms.", "run_times": ["r²SCAN and HSE06 on the channel's crystal (4 atoms): 11 s on 16 vCPUs (Intel Xeon).", "melt, quench and vibrations of the glass with PET-MAD, 6 runs (97 atoms): 1,960 to 2,048 s each on 4 vCPUs (AMD EPYC).", "r²SCAN relaxation of the glass in the DFT code, 6 runs (97 atoms): 258 to 1,275 s each on 16 vCPUs (AMD EPYC, Intel Xeon).", "levels of the glass in the DFT code, once with HSE06 and twice with dielectric-dependent PBE0, 6 runs (97 atoms): 197 to 772 s each on 16 vCPUs (AMD EPYC, Intel Xeon).", "melt and quench of the insulator on the channel with PET-MAD, 10 runs (281 atoms): 1,054 to 2,757 s each on 16 vCPUs (AMD EPYC, Intel Xeon).", "r²SCAN relaxation of the stack in the DFT code, 10 runs (371 atoms): 693 to 1,557 s each on 16 vCPUs (Intel Xeon)."]}